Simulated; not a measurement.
{"film": "amorphous In–Ga–Zn oxide (In:Ga:Zn = 2:1:1)", "defect": "one H in an oxygen vacancy", "method": "Plane-wave PAW DFT in VASP 6.6.1, with the potentials In_d, Ga_d_GW, Zn, O and H, at 450 eV, in a periodic amorphous cell of about 72 metal atoms, made self-consistent at the one k-point (¼, ¼, ¼). Each run begins with a rough one in PBEsol, which in a charged cell gives a BRMIX warning, as it starts from neutral atoms. Every run is a single point at a structure that r²SCAN relaxed in our DFT code, in a cell that a learned potential had quenched. A defect's structure is a minimum from a search about one site. It needn't be the lowest there, nor its charge the stable one. The cell has one defect for about 100 O, and a uniform background cancels any charge. Its O are matched to the perfect film's by the least movement, which also names any vacant site, and a distance from the defect is from the nearest of that site and its H. r²SCAN and LAK are meta-GGAs, and HSE06 is a screened hybrid. A shift is a core electron's binding energy, as XPS sees it, less its element's mean in the perfect cell. An initial-state shift has no hole, and is that of the depth of r²SCAN's 1s level, for the metals too. A shift with the hole comes from the cost in total energy of taking an electron from one atom's O 1s, In 3d, Ga 2p or Zn 2p shell and out of the cell, while the valence electrons relax, without spin, and the atoms and the other core electrons are held. That cost less the 1s level's depth is set against its mean over eight O, or two atoms of that metal, drawn at random from the perfect cell, and the difference is added to the initial-state shift. A defect's cell is aligned with the perfect one on the levels of the half of the atoms that lie furthest from the defect. The atoms described are any hydroxyl's O, the nearest metal to any H on metal and, where electrons are trapped, the nearby metal or pair of metals whose spheres gain most s electrons in r²SCAN. Beside an H, those must also match the metals that hold the electrons in our DFT code. If that leaves no O or no metal, the most changed one is added, which is that within 4 Å whose 1s level the defect moves most, up or down. In, Ga and Zn count as bonded to O within 2.65, 2.35 and 2.5 Å, and to H within 2.45, 2.2 and 2.25, and H to O within 1.3.", "film's_making": "The film is modelled by 8 cubic, periodic and stoichiometric cells of 171 atoms, with no surface and no hydrogen of their own. A learned potential cooled each from a melt, at 10 K/ps from 1,900 to 700 K, at no pressure. r²SCAN relaxed the cells to zero pressure, though a cube keeps a shear stress of about 1 GPa, and aged them: it put a vacancy (neutral, and +2) or a proton at each O, or a hydride beside each metal atom, relaxed, undid that and relaxed again, and kept any form that was over 0.04 eV lower with no O–O or metal–metal bond. A wider search can still find lower ones. A sputtered or ALD film isn't made so, and its structure may differ.", "known_errors": "An initial-state shift can have the wrong sign beside a defect: in our first 450 or so defects, r²SCAN's hole added 0.4 to 1.0 eV at a hydroxyl, and took 0.3 to 1.0 eV from a metal with trapped electrons, 0.2 ± 0.1 from a hydride's metal and 0.1 ± 0.2 from an O beside a vacancy. Beside a charged defect that was alone, with no free carriers, the shifts would be roughly 0.2 eV higher for each positive charge and lower for each negative one, which can be 100% of them, and that isn't added. The few drawn atoms leave the zero of the shifts with a hole unsure by about 0.04 eV, or 8% of a shift of 0.5 eV. In five defects' cells, a cutoff of 600 eV or four k-points moved r²SCAN's shifts by at most 0.01 eV, or 2% of their mean size. Between gases, such shifts were within about 5% of those of PySCF with all electrons, though each metal had only two or three gases. No larger cell was tried, and no second code has repeated a film.", "lab_check": "Against hydroxyls' measured O 1s shifts in eight crystalline hydroxides and oxyhydroxides, r²SCAN's were 14% (0.16 eV) off on average, mostly too small, which passes our bar of 25%. LAK's and HSE06's were 12% off. In amorphous InGaZnO₄, ZnGa₂O₄ and ZnAl₂O₄, seven separations of O 1s from a metal's line, less the same in that metal's own oxide, were 92% (0.23 eV) off in r²SCAN, which misses that bar, though the sources themselves scatter by 0.1 to 0.3 eV. The shifts of metal–metal bonds in GaSe and InSe had the right sign and were 33% too small, but are too few for a test. No shift at a vacancy or a hydride was checked.", "series": "XPS shifts: single H atoms in oxygen vacancies in amorphous In–Ga–Zn oxide (In:Ga:Zn = 2:1:1)", "cell": {"name": "cell 7, site 160", "atoms_with_no_defect": "In36 Ga18 Zn18 O99", "side_Å": 13.11, "film's_density_g/cm³": 6.1}, "charge": "+1", "hydrogen_is": "H on metal", "metals_about_the_vacant_site_in_the_perfect_film": "Ga2Zn", "atoms_within_4_Å_of_the_defect_or_described_below,_by_their_numbers_in_this_cell,_xyz_in_Å": "the vacant site: -0.23 -0.10 -0.09; H 170: 0.00 0.00 0.00; Ga 42: 1.44 -0.75 0.04; Zn 65: -1.01 -1.45 0.92; O 143: 0.63 -2.47 -0.19; Ga 37: -1.14 1.77 1.39; O 145: -1.52 0.74 -2.08; O 122: -2.16 0.26 1.74; O 123: 1.19 1.87 -1.54; O 141: -2.32 -1.79 -0.37; Ga 41: -1.96 -1.01 -1.98; O 130: 2.19 -0.27 1.65; O 101: 0.60 2.49 1.17; O 127: -0.25 -1.70 2.61; O 139: 2.93 -0.50 -1.02; O 168: -0.56 -1.77 -2.93; O 147: -2.16 2.65 0.18; Ga 45: 1.00 3.36 -0.52; In 6: -0.04 1.93 -3.20; Ga 46: 0.43 -3.23 -2.05; In 5: 2.64 1.81 2.03; Zn 62: 2.88 1.25 -2.20; In 7: -3.08 2.06 -1.77", "atoms": [{"line": "O 1s of atom 122", "is": "the most changed O within 4 Å", "neighbours_(and_how_many_O_each_metal_has)": "Ga at 1.86 Å (4 O), In at 2.18 Å (4 O), In at 2.19 Å (5 O), Zn at 2.22 Å (4 O)", "from_the_defect_Å": 2.68, "in_the_perfect_film": "Ga at 1.89 Å (4 O), In at 2.11 Å (4 O), In at 2.16 Å (6 O), Zn at 2.49 Å (5 O)", "moved_from_there_Å": 0.21, "initial-state_shift_in_r²SCAN_eV": 0.78, "of_which_the_change_from_the_perfect_film_eV": 0.52, "shift_with_the_hole_eV": {"r²SCAN": 0.72, "LAK": 0.73, "HSE06": 0.77}}, {"line": "Ga 2p of atom 42", "is": "the nearest metal to an H on metal", "neighbours": "O at 1.84, 1.85 and 1.91 Å; H at 1.62 Å; nearest metal Zn at 2.69 Å", "from_the_defect_Å": 1.62, "in_the_perfect_film": "O at 1.83, 1.84, 1.85 and 1.90 Å; nearest metal Zn at 2.79 Å", "moved_from_there_Å": 0.09, "initial-state_shift_in_r²SCAN_eV": 0.38, "of_which_the_change_from_the_perfect_film_eV": 0.28, "shift_with_the_hole_eV": {"r²SCAN": 0.2, "LAK": 0.19, "HSE06": 0.22}}], "other_atoms_within_4_Å": {"columns": "the atom (and its neighbours), its distance from the defect in Å, its initial-state shift in r²SCAN, and the change in that from the perfect film, in eV", "rows": ["Zn 65 (4 O and 1 H, was 5 O) 1.86 0.60 0.32", "O 143 (InGa2Zn) 2.52 0.43 0.07", "Ga 37 (4 O) 2.52 0.84 0.55", "O 145 (In2Ga) 2.52 -0.09 0.23", "O 123 (InGaZn) 2.70 -0.03 0.00", "O 141 (InGaZn) 2.71 0.42 0.03", "Ga 41 (4 O) 2.72 0.06 0.04", "O 130 (In2Ga) 2.75 -0.19 0.01", "O 101 (In2Ga2) 2.81 0.94 0.05", "O 127 (In2Zn) 3.13 -0.32 0.12", "O 139 (Ga2Zn2) 3.14 0.43 -0.06", "O 168 (Ga3) 3.32 0.56 0.12", "O 147 (In2Ga) 3.37 0.07 0.05", "Ga 45 (4 O) 3.55 -0.04 -0.02", "In 6 (5 O) 3.72 -0.28 0.01", "Ga 46 (5 O) 3.76 0.21 0.07", "In 5 (5 O) 3.79 0.50 0.05", "Zn 62 (4 O) 3.84 -0.29 -0.06", "In 7 (6 O) 3.95 -0.25 0.23"]}, "initial-state_shifts_in_r²SCAN_of_the_cell's_98_O": {"mean_change_from_the_perfect_film_of_the_11_within_4_Å_eV": 0.1, "greatest_eV": {"here": 0.94, "at_the_same_sites_in_the_perfect_film": 0.89}, "number_over_+0.8_eV": {"here": 3, "at_the_same_sites_in_the_perfect_film": 2}}, "rough_addition_to_the_shifts_beside_the_defect_if_it_were_alone,_with_no_background_or_free_carriers,_as_a_point_charge_in_the_film's_calculated_static_permittivity_eV": 0.18, "mean_seconds_for_one_hole_on_16_vCPUs,_with_the_last_two_starting_from_r²SCAN's_orbitals": {"the start in PBEsol": 264, "r²SCAN": 422, "LAK": 572, "HSE06": 2476}, "run_times": ["r²SCAN ground state, with core levels and field gradients, in VASP, 2 runs (171 atoms): 644 to 713 s each on 16 vCPUs (Intel Xeon).", "single points with a core hole in r²SCAN, then LAK, then HSE06, in VASP, 2 runs (171 atoms): 3,724 to 3,747 s each on 16 vCPUs (AMD EPYC).", "LAK ground state, with core levels and field gradients, in VASP (171 atoms): 931 s on 16 vCPUs (AMD EPYC).", "HSE06 ground state, with core levels and field gradients, in VASP (171 atoms): 3,902 s on 16 vCPUs (AMD EPYC)."]}